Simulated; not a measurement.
{"formula": "Ag2PdO2", "space_group": "Immm", "property": "relaxed structure and ground state", "method": {"name": "r²SCAN0", "program": "dft", "in_general": "The crystal is relaxed with density functional theory in a plane-wave PAW code, using r²SCAN0, a hybrid of r²SCAN with a quarter of exact exchange, with spin. DFT starts from a learned potential's guess (PET-MAD or PET-OMat) where that lies near the starting structure, and from the starting structure too where the guess goes far. A few collinear magnetic orders are tried wherever a moment survives, and the relaxation keeps the starting symmetry unless such an order lowers it. All this is at 0 K, for perfectly ordered crystals, without zero-point energy, spin–orbit coupling, a Hubbard U or long-range dispersion forces. Here r²SCAN relaxes each crystal first and searches its magnetic orders. r²SCAN0 then relaxes it again on a coarser k-mesh, and its energy is corrected to the usual mesh by the change that r²SCAN shows between the two. In HSE06, where we tested it, that leaves an error of about 2 meV per atom in an insulator, and up to 20 in a metal. Where both functionals give a crystal no moments and a gap of over 0.15 eV, and r²SCAN shows that the coarser mesh displaces its structure, that is corrected in the same way."}, "structure": {"cell": {"a": 3.004, "b": 4.514, "c": 10.019}, "sites": [["Ag", "4i", 0, 0, 0.3535], ["Pd", "2a", 0, 0, 0], ["O", "4j", 0.5, 0, 0.1347]], "relaxed_in": "r²SCAN0", "starting_structure": "a measured one from the Crystallography Open Database", "before_relaxation": {"space_group": "Immm", "cell": {"a": 3.008, "b": 4.555, "c": 9.898}, "sites": [["Ag", "4i", 0, 0, 0.3576], ["Pd", "2a", 0, 0, 0], ["O", "4j", 0.5, 0, 0.1373]]}}, "values": {"volume_Å3_per_atom": 13.59, "density_g_per_cm3": 8.66, "formation_energy_eV_per_atom": -0.335, "band_gap_eV": 1.97, "least_direct_gap_eV": 3.27, "magnetic_order": "none"}, "measured": ["Measured at an unlisted temperature: a = 3.008 Å, b = 4.555 Å and c = 9.898 Å (Schreyer and Jansen, Solid State Sciences, 2001; COD 1509691). The relaxed volume is 0.2% larger. In the measured cell, the relaxed fractional coordinates put every atom within 0.05 Å of its measured place."], "notes_on_the_results": {"notes": ["Relaxed Ag₂PdO₂: space group Immm, 5 atoms in the primitive cell, 13.59 Å³ per atom, 8.66 g/cm³", "Neighbours: Ag has 4 O (2 at 2.26 and 2 at 2.66 Å, the nearest two 174° apart), 3 Ag (1 at 2.94 and 2 at 3.00 Å) and 4 Pd at 3.08 Å. Pd has 4 O at 2.02 Å, 2 Pd at 3.00 Å and 8 Ag at 3.08 Å. O has 2 Pd at 2.02 Å (96° apart) and 4 Ag (2 at 2.26 and 2 at 2.66 Å).", "The strongest bonds, judged by their lengths, form a three-dimensional network, which would be layers without the Ag–O bonds of 2.66 Å or more.", "Formation energy: −0.335 eV per atom, from fcc Ag (space group Fm-3m), fcc Pd (space group Fm-3m, ferromagnetic in the lowest state that our search found in r²SCAN0, unlike the real metal) and O₂ molecules.", "Magnetism: no moments. No lower state with moments came from a search in r²SCAN, or from a start with high spins in r²SCAN0.", "r²SCAN had relaxed the crystal to 13.62 Å³ per atom.", "Band gap (r²SCAN0): 1.97 eV, indirect, from the zone-boundary point k = (0.5, 0.5, 0.5) to Γ. The least direct gap is 3.27 eV, at Γ. On this structure r²SCAN's gap is 0.14 eV, and its least direct gap is 1.12 eV. Here k is in the reciprocal axes of the conventional cell."]}, "run_times": {"this_calculation": ["r²SCAN single point, 6 runs (5 atoms): from 2 s (135 k-points) to 15 s (135 k-points, spin-polarised) on 4 vCPUs (AMD EPYC), summing to 49 s.", "r²SCAN relaxation, 2 runs (5 atoms): 23 s (320 k-points, 9 steps) and 25 s (512 k-points, 2 steps) on 4 vCPUs (AMD EPYC).", "r²SCAN0 single point, 5 runs (5 atoms): from 20 s (135 k-points) to 38 s (135 k-points, spin-polarised) on 16 vCPUs, summing to 2.1 min.", "PBEsol+U single point (5 atoms, 48 k-points, spin-polarised): 3 s on 4 vCPUs (AMD EPYC).", "r²SCAN0 relaxation (5 atoms, 135 k-points, 8 steps): 99 s on 16 vCPUs (AMD EPYC).", "r²SCAN single point with band energies, 2 runs (5 atoms, 320 k-points): 4 s (bands at 21 k-points) and 8 s (bands at 307 k-points) on 4 vCPUs (AMD EPYC).", "r²SCAN0 single point with band energies (5 atoms, 243 k-points, bands at 6 k-points): 56 s on 16 vCPUs (AMD EPYC).", "Together these used 82 vCPU-minutes."]}}